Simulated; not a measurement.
{"formula": "C", "space_group": "Fd-3m", "property": "point defect", "of": {"defect": "interstitial Fe"}, "method": {"name": "HSE06 supercell at one k-point, with the atoms relaxed from where r²SCAN left them after a search in PBEsol, and corrected for its size, with r²SCAN's changes of energy in a larger supercell of 280 atoms", "program": "VASP 6.6.1, with our DFT code for the band gap and the permittivities, and pydefect 0.10.1 for the correction", "known_error": "Twelve levels of V to Ni in five semiconductors, none an oxide or halide, lay 0.2 eV too near the valence band on average and up to 0.75; those tests had no larger supercell and no relaxation in the hybrid. This method failed a later check on impurities of many sorts, though it would have passed without the cases in Ge. It missed 11 of 52 measured levels, and we allowed at most a fifth. With each missed one put at a band edge, it was off by 17% of the gap on average, and a guess of mid-gap by 24%. That leaves out 54 more, which it hadn't settled or hadn't been run for. Of the 33 in hosts other than Ge it missed 2, and was off by 9%, against that guess's 24%."}, "notes": ["Only its likeliest places were calculated, so a lower one may have been missed. Only the nearest neighbours are listed, so longer bonds may be left out.", "The remaining notes are on the crystal's structure and ground state.", "A real form can lie above another if it is made at high pressure or temperature. DFT can also misrank two forms, as r²SCAN puts rutile above anatase, and hcp Co above bcc.", "The gap in r²SCAN is typically 20 to 30% too narrow, by our tests."], "caution": "Some of these results are doubtful; see the notes after them.", "structure": {"origin_choice": 2, "cell": {"a": 3.56}, "sites": [["C", "8a", 0.125, 0.125, 0.125]], "relaxed_in": "r²SCAN", "starting_structure": "a measured one from the Crystallography Open Database"}, "values": {"host_band_gap_eV": 5.3, "stable_charges": [2, 1, 0, -1], "further_charges_may_be_stable": true, "transition_levels": [{"charges": "+2/+1", "above_valence_band_eV": 0.07, "below_conduction_band_eV": 5.23}, {"charges": "+1/0", "above_valence_band_eV": 1.54, "below_conduction_band_eV": 3.76}, {"charges": "0/-1", "above_valence_band_eV": 3.6, "below_conduction_band_eV": 1.7}], "capture_of_a_carrier": {"charge_before": -1, "captures": "hole", "zero_phonon_line_eV": 3.6, "relaxation_energy_eV": 0.12, "mean_phonon_energy_meV": 91, "huang_rhys_factor": 1.3, "classical_barrier_to_nonradiative_capture_eV": 25.52, "emission_peak_if_radiative_eV": 3.49, "emission_width_at_300_K_eV": 0.25}}, "ground_state": {"method": "r²SCAN", "program": "our DFT code", "energy_above_hull_meV_per_atom": 113, "magnetic_order": "none"}, "notes_on_the_results": {"notes": ["Charges from +4 to −4 were calculated, in a supercell of 128 atoms whose images lie 10.1 Å apart. There, at one mean-value k-point, away from Γ, VASP relaxed 22 defect structures with PBEsol, and then, with r²SCAN, the best at each charge that the defect held. A relaxation stops, often at its first step in the second functional, once it is predicted to gain under 4 meV more in the first or 8 meV in the second, and that gain is counted. One that runs out of steps may have up to 50 meV left. The size correction (after Kumagai and Oba) uses a static permittivity of 5.8.", "VASP then relaxed the perfect cell and seven of the defect's structures in HSE06, on the same lattice. The perfect cell's atoms hardly moved. The valence-band top is the perfect cell's highest level, moved by r²SCAN's step from its k-point to the true top, and the gap of 5.3 eV is HSE06's by our DFT code.", "With r²SCAN, VASP also relaxed the states that are stable or nearly so in a larger supercell, of 280 atoms whose images lie 12.8 Å apart, and corrected them likewise. That changed their energies by −0.12 eV at +2, −0.15 eV at +1, −0.32 eV at 0, −0.44 eV at −1 and −0.51 eV at −2. HSE06 wasn't run in that cell, and its energies at those charges are given the same changes. A still larger cell might move a level by up to as much again, either way.", "As the Fermi level rises through the gap, the defect's charge goes from +2 to +1, then 0, then −1. (+2/+1) lies 0.07 eV above the valence-band top and 5.23 eV below the conduction-band bottom. (+1/0) lies 1.54 eV above the valence-band top and 3.76 eV below the conduction-band bottom. (0/−1) lies 3.60 eV above the valence-band top and 1.70 eV below the conduction-band bottom.", "Counting from the valence-band top, the study from r²SCAN's energies, in the same gap, has (+2/+1) at 0.26 eV; (+1/0) at 1.70 eV; (0/−1) at 3.52 eV.", "At a charge of +2, it has 10 C at 1.75 to 1.96 Å. At a charge of +1, with one unpaired electron and 63% of the atoms' spin on one Fe, it has 10 C at 1.74 to 2.03 Å. At a charge of 0, with two unpaired electrons and 64% of the atoms' spin on one Fe, it has 10 C at 1.72 to 2.02 Å. At a charge of −1, with one unpaired electron and 63% of the atoms' spin on one Fe, it has 10 C at 1.70 to 2.06 Å.", "At a charge of −3 the run of a structure that isn't among the stable ones in r²SCAN didn't finish soundly, and is left out.", "The defect's own relaxation in HSE06 gained 0.04 eV at +2, 0.02 eV at +1, 0.01 eV at 0, 0.02 eV at −1, 0.02 eV at −2 and 0.03 eV at −4.", "At a charge of −1 the defect can capture a hole from the valence-band top, which frees 3.60 eV. The atoms then move, by 0.6 amu^½ Å in mass-weighted distance, and give 0.12 eV to phonons, so the emission peaks at 3.49 eV. By the forces that set off that motion, the phonons' mean energy is 91 meV, and so the Huang–Rhys factor is 1.3. That makes the band 0.25 eV wide at half its height in the cold, and 0.25 eV at 300 K. The two states' parabolas cross 25.5 eV up, which is the classical barrier to capture without light. Any error in HSE06's gap passes into these energies. Stiff modes rule the phonons' mean energy, so the Huang–Rhys factor is a lower bound. This isn't the light of a transition within Fe's own d or f shells, which wasn't calculated. In our one test, HSE06 put the emission of C in GaN 0.6 eV too low.", "Where Fe has a partly filled d or f shell, its levels are less sure, since its starting structures and spins come from semilocal functionals, and a hybrid too can misplace such a shell. That near the valence-band top, and at so high a charge, (+2/+1) may not lie in the gap at all, given the error of the correction for the cell's size.", "HSE06 often makes so wide a gap too narrow, by a few tenths of an eV or, in the widest, by over 2 eV, so levels may lie further from one edge or both than is given, and one just inside the true gap may be missed.", "The functionals r²SCAN, HSE06 and DD-RSH-CAM agree that this defect can turn positive (a donor level) or negative (an acceptor level), and that it is stable at a charge of +2, +1, 0 and −1. A level counts here however deep it is, and needn't dope the crystal. Further charges may be stable in HSE06. Of the levels that can be compared, (0/−1) differs most: r²SCAN, HSE06 and DD-RSH-CAM put it 66%, 68% and 75% of the way up their gaps, and differ by 9% of the gap. These results aren't independent: each hybrid starts from r²SCAN's structures and spins and tries no other charge, and r²SCAN takes HSE06's band edges.", "Across a series of dopants between the atoms in this crystal, r²SCAN, HSE06 and DD-RSH-CAM mostly agree on the trend of the levels that all three give as values. Among 16 dopants, 144 pairs of those levels have the same charges and lie at least 5% of the gap apart in some functional, and all three put 138 of these pairs in the same order. That leaves out any level that one of them doesn't settle, on which they may agree less. On whether a dopant can turn positive, negative, both or neither anywhere in the gap, they agree for 16 of the 16 whose stable charges all three give.", "The remaining notes are on the crystal's structure and ground state.", "Another structure of this formula, a measured one (COD 1200018) in space group R-3m, whose strongest bonds, judged by their lengths, form layers, lies 113 meV per atom below the crystal."]}, "run_times": {"this_property": ["Our DFT code, r²SCAN single point (2 atoms, 9×9×9 k-mesh): 3 s on 4 vCPUs (AMD EPYC).", "Our DFT code, HSE06 single point with band energies (2 atoms, 432 k-points, bands at 2 k-points): 3 s on 16 vCPUs (Intel Xeon).", "Our DFT code, r²SCAN single point with band energies (2 atoms, 12×12×12 k-mesh, bands at 4 k-points): 2 s on 4 vCPUs (AMD EPYC).", "Our DFT code, r²SCAN DFPT Γ-point phonons, permittivity and Born charges with their ground state (2 atoms, 9×9×9 k-mesh, further k-points of its own for the field's response): 4 s on 4 vCPUs (AMD EPYC).", "pydefect, finite-size charge corrections, 37 runs: 1 to 3 s each on 4 vCPUs, summing to 86 s.", "Its runs, timed or not, include those on the perfect crystal, and the semilocal search for the defect's structures."]}}